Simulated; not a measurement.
{"formula": "Y4ScPd5", "space_group": "P4/mmm", "property": "optical response and colour of a metal", "method": {"name": "r²SCAN", "program": "dft", "known_error": "In our tests on 21 metals, its reflectance near 633 nm missed the measured one by 4 percentage points in the median, but by 19 to 28 in copper, TiN and AuAl₂, and in an earlier test by 38 in VN."}, "notes": ["The spectrum is that of independent particles, without local fields or spin–orbit coupling. The free electrons' damping isn't calculated, but taken as 0.1 eV. The transitions between bands are smeared by 0.1 eV, and their lifetimes, which would smooth peaks and dips, are left out.", "A reflectance is a flat surface's at normal incidence, and the colour is that of its mirror reflection in daylight. They and ε are means over polarisations. The film is free-standing and has that mean ε, and the sunlight is AM1.5G. The sphere is far smaller than the wavelength, and a value for a range is a mean over photon energy.", "The lowest plasmon is taken as the first energy at which ε₁ rises through zero with an ε₂ under 2, or under 5 if that zero is sharp. The strongest peak of energy loss can lie far higher. Over 8 eV ε₁ often grazes zero, so the plasmon can be many eV wide, and another zero could have counted. Its energy hasn't been tested against measurement."], "structure": {"cell": {"a": 3.455, "c": 17.336}, "sites": [["Y", "2g", 0, 0, 0.1932], ["Y", "2g", 0, 0, 0.3976], ["Sc", "1a", 0, 0, 0], ["Pd", "1d", 0.5, 0.5, 0.5], ["Pd", "2h", 0.5, 0.5, 0.0876], ["Pd", "2h", 0.5, 0.5, 0.295]], "relaxed_in": "r²SCAN", "starting_structure": "a calculated one from the Alexandria database"}, "values": {"unscreened_plasma_energy_of_free_electrons_eV": 5.85, "least_unscreened_plasma_energy_over_polarisations_eV": 5.3, "polarisation_of_plasmon_and_onset": "across c", "lowest_plasmon_eV": 11.1, "interband_onset_eV": null, "reflectance_percent": {"450 nm": 32, "550 nm": 47, "633 nm": 62, "650 nm": 64}, "permittivity_at_633_nm": {"ε1": -6.9, "ε2": 7.9}, "interband_ε2": {"0.5 eV": 13, "0.75 eV": 5.5, "1 eV": 6.0, "1.25 eV": 12, "1.5 eV": 13, "2 eV": 7.1, "3 eV": 4.8, "5 eV": 9.7}, "plasmonic_quality_−ε1/ε2_at_633_nm": 0.88, "colour_CIELAB": {"L*": 75, "a*": 6, "b*": 19, "C*": 20}, "sunlight_absorbed_by_an_opaque_piece_percent": 39, "daylight_through_a_10_nm_film_percent": 51, "width_of_hyperbolic_range_eV": 0.0, "absorption_of_a_small_sphere_in_water_um2_per_um3": {"400 to 700 nm": 33, "700 to 1350 nm": 7.5}, "mean_interband_ε2_from_800_to_2500_nm": 9.2}, "ground_state": {"method": "r²SCAN", "program": "dft", "energy_above_hull_meV_per_atom": 35, "magnetic_order": "none"}, "notes_on_the_results": {"notes": ["The free electrons' plasma energy is 5.85 eV (6.1 across c and 5.3 along c). The plasmon is given for light polarised across c, where the crystal conducts best. That polarisation's ε₁ first rises through zero at 2.73 eV, but with an ε₂ of 5.5 that is too damped to count as a plasmon. The lowest zero that is sharp, or has little loss, is the plasmon at 11.10 eV.", "Up to 8 eV, the mean ε₂ of the transitions between bands has local peaks of 14 at 1.4 eV and 11 at 4.6 eV. For light polarised across c, the ε₂ of the transitions between bands is already over 1 at 0.3 eV, the lowest energy that is looked at, so no onset is given. A clear window, in which it stays under 1 just above the plasmon, is looked for only where the plasmon lies under 5 eV.", "At 633 nm, depending on the polarisation, it reflects 61% across c and 65% along c, a contrast of 4 points.", "Between 0.5 and 5 eV, a small sphere of it in water absorbs with its most prominent peak at 2.33 eV, where its cross-section for each volume is 39 μm² per μm³ and ε is −2.2 + 5.9i. By 5 eV that cross-section has risen further, to 48. The sphere's plasmon needs ε₁ near −3.5 and a small ε₂.", "From 5.19 eV to 5.42 eV, ε₁ is negative for one polarisation and positive for another, and that is the widest of several such stretches. But to count as hyperbolic it has to be larger in size than ε₂ in both, and no such range is 0.05 eV wide. Within that stretch it comes nearest at 5.30 eV, where ε is −0.69 + 8.5i across c and 0.63 + 8.0i along c."]}, "run_times": {"this_property": ["r²SCAN single point with independent-particle optics (10 atoms, 324 k-points, 162-point k-mesh for the optics, 187 bands, k·p interpolation between the k-points): 2.0 min on 4 vCPUs (AMD EPYC)."]}}